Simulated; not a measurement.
{"formula": "BaPtWO6", "space_group": "P312", "property": "effective masses", "method": {"name": "r²SCAN without spin–orbit coupling or phonons, as the bare bands' conductivity masses, averaged over each edge's carriers at 300 K", "program": "The DFT code and BoltzTraP2 26.3.1"}, "notes": ["A carrier's mass is the harmonic mean over directions.", "The distance to the next band is the least at one k-point, among the states within 0.1 eV of the edge.", "Spin–orbit coupling on its heavy atoms can change the masses markedly.", "Coordinates of k are in the reciprocal axes of the conventional cell.", "The remaining notes are on the crystal's structure and ground state.", "In our tests on compounds of Rh, Ir, Pd, Pt or Au with oxygen or a halogen, the gap in r²SCAN was typically 30 to 50% narrower than HSE06's, which may itself be too wide.", "With spin–orbit coupling a gap in r²SCAN is usually too narrow, so it needn't be nearer the real one than the gap without."], "caution": "Some of these results are doubtful; see the notes after them.", "values": {"electron_mass_mₑ": 3.2, "electron_masses_by_direction_mₑ": {"in the ab plane": 2.2, "along c": 34}, "electron_density_of_states_mass_mₑ": 6.1, "effective_density_of_conduction_states_at_300_K_per_cm3": 3.7e+20, "conduction_bottom_at": "near k = (0.33, 0.33, 0.44)", "distance_to_the_next_conduction_band_eV": 0.34, "hole_mass_mₑ": 1.6, "hole_masses_by_direction_mₑ": {"in the ab plane": 1.3, "along c": 3.2}, "hole_density_of_states_mass_mₑ": 2.6, "effective_density_of_valence_states_at_300_K_per_cm3": 1.1e+20, "valence_top_at": "near k = (0.34, 0.33, 0.01)", "distance_to_the_next_valence_band_eV": 0.35}, "structure": {"cell": {"a": 5.294, "c": 5.704}, "sites": [["Ba", "1a", 0, 0, 0], ["Pt", "1d", "1/3", "2/3", 0.5], ["W", "1f", "2/3", "1/3", 0.5], ["O", "6l", 0.388, 0.0126, 0.689]], "relaxed_in": "r²SCAN", "starting_structure": "a calculated one from the Alexandria database"}, "ground_state": {"method": "r²SCAN", "program": "dft", "energy_above_hull_meV_per_atom": 109, "magnetic_order": "none"}, "notes_on_the_results": {"on_the_method": {"known_error": "We have no test on bands as narrow as its electrons', whose masses depend strongly on the functional, and whose real carriers often hop as small polarons."}}, "run_times": {"this_property": ["r²SCAN single point with band energies, 4 runs (9 atoms, 81 k-points): from 5 s (bands at 2 k-points) to 28 s (bands at 184 k-points) on 4 vCPUs (AMD EPYC), summing to 56 s.", "r²SCAN single point with band energies, 2 runs (9 atoms, 81 k-points, bands at 320 k-points): 10 to 11 s each on 16 vCPUs (AMD EPYC).", "BoltzTraP2, band interpolation and Boltzmann transport (9 atoms, 4 bands, 229 irreducible k-points): 7 s on 4 vCPUs (AMD EPYC).", "Together these used 9.8 vCPU-minutes."]}}